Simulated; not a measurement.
{"title": "Selective deposition: binding and first reactions of RuCp₂ [bis(cyclopentadienyl)ruthenium] on hydroxylated rutile SnO₂(110), with 4.7 terminal OH and 4.7 bridging OH per nm²", "notation": "A star marks what is bound to the surface. Cp is cyclopentadienyl.", "series": [{"series": "Selective deposition: RuCp₂ [bis(cyclopentadienyl)ruthenium] on each surface", "what_changes": "the surface"}, {"series": "Selective deposition: each precursor on hydroxylated rutile SnO₂(110), with 4.7 terminal OH and 4.7 bridging OH per nm²", "what_changes": "the precursor"}], "method": {"slab": "The slab was cut from the bulk crystal, with 4 trilayers, of which the lowest 2 are held. Water was split on it, at places that were sought with the learned potential PET-MAD and ranked in r²SCAN+rVV10. Its back has the same ending, which is held too. For this record DFT relaxed all but the 90 held atoms of the slab's 180 (Sn₄₈H₂₄O₁₀₈), in a periodic cell of 11.71 by 11.71 Å at 70° (1.29 nm²) that is 35 Å high.", "dft": "Plane-wave PAW DFT, with a cutoff of 540 eV (around which the plane waves fade out), the Γ point alone, Gaussian smearing of 0.01 eV and a dipole correction. Each gas is one molecule in a box, at the same cutoff. Structures were converged on r²SCAN+rVV10's own forces, to 0.03 eV/Å unless a doubt says otherwise, by our optimiser, in which a learned potential only chooses the next point. Each energy is then a single point with a search for lower electronic states, magnetic ones included. The values in HSE06-D3(BJ), optB88-vdW and rev-vdW-DF2 are such single points on r²SCAN+rVV10's structures, and not those methods' own minima or saddles. ωB97M-V was run only where r²SCAN+rVV10 gives the slab a gap of over 1.2 eV in all the states concerned.", "search_for_poses": "Poses of the whole molecule were proposed by the learned potential PET-MAD-S 1.6.0 and another learned potential, from 240 starts and by brief heating. DFT relaxed 6 of the lowest. The bound state is the lowest that stayed whole, of those and of the reactions' own starts, and a lower one may exist.", "search_for_reactions": "The sorts of reaction were chosen by rule, from the molecule's groups and the face's sites. Each was searched with the potential PET-MAD (PET-MAD-S 1.6, learned from r²SCAN without spin), with D3(BJ) added, from many docked starts at a few sites of each kind and from the lowest poses, by climbing from half-made bonds and by driving them. A second search with a learned potential proposed further paths. DFT followed the likeliest paths of the likeliest sorts, going by their tops and by how firmly their products are held. A product is its own path's, and a lower one may lie at another site. A saddle has a negative curvature in DFT, and was followed down on both sides. No barrier was searched for between the gas, the bound state and a path's own start, unless its outcome or doubts say so. A lower path, or another reaction altogether, may exist.", "warnings": "The optimiser's points go through the program's interface for dynamics, which can warn of a trajectory's energy whenever the search jumps to an unrelated structure. A real change of electronic state at a given structure shows against its single point, and is then listed as a doubt.", "states": "All of these are r²SCAN+rVV10's, unless a key names another method. An atom's number is its place in the cell, and a bonded neighbour is any atom within about 1.3 times the sum of the covalent radii, which at a saddle can be a mere contact. Energies count from the surface before the step, with any arriving gas far away. An imaginary wavenumber is from DFT's curvature along a direction that the optimiser's model gave, so its size is a lower limit. A slab's gap and edges are those of the whole thin slab at its k-points, surface states and underside included, so they aren't the material's own. Where a molecule has no bound empty level, its LUMO is a state of its box. The dipole is the whole cell's, and is positive where its positive end is on top. Lists of vibrations hold the other atoms still, and so can give a smaller imaginary one. Positions are those of the molecule and the atoms that hold it, with the vacuum along +z."}, "known_errors": ["This method's transition states missed our check against measurements: r²SCAN+rVV10 put 18 of 19, mostly of small molecules on silicon and metals, lower against the gas than experiments do, and was off by 0.38 eV on average (76% of their mean size, or 3.7 decades in a rate at 250 °C), and rev-vdW-DF2 by 0.30 eV (59%). A second check judged r²SCAN+rVV10's mean errors by pass marks that we fixed beforehand. Its measurements are mostly of small molecules, and its desorptions mostly of weakly bound ones, near 200 K. The 55 free-energy barriers to desorption from metals were 22% off, mostly too high, which passes, but is no better than guessing one value for all (rev-vdW-DF2 was 30% off, mostly too low, and misses). Without Au and Ag r²SCAN+rVV10's error is 32%, which would miss. The 31 on bare oxides and graphite were 18% off, which passes (rev-vdW-DF2 was 29% off, and misses). The 20 prefactors of desorption were 1.5 decades off, mostly too high, which only just passes, but is no better than guessing one value for all. The 16 free-energy barriers to a first reaction on metals were 26% off, mostly too low, which misses (rev-vdW-DF2 was 26% off, mostly too low, and misses). The 14 free-energy barriers to a layer's decomposition on metals were 51% off, mostly too high, which misses, and is no better than guessing one value for all (rev-vdW-DF2 was 50% off, and misses). The worst was four times too high, in a perfect layer that left its fragments no free site, and 3 more layers gave no value. The 10 chances that a precursor reacts at a collision were 4.2 decades off, too high in 8, which misses, and is no better than guessing one value for all (rev-vdW-DF2 was 4.0 decades off, too high in 8, and misses). About half of those references are our estimates from the dose that saturates a face, whereas the calculation is for its best site. The 12 chances that H₂ or CH₄ reacts at a collision with a metal were 1.6 decades off, too high in 12, which passes (rev-vdW-DF2 was 1.0 decades off, too high in 10, and passes). The 43 full layers' densities were 27% off, which misses. On metals the outcome was right for 42 of 43 molecules that react on heating, and 18 of 27 that leave whole, which misses. Another 5 of its slowest cases hadn't ended. No rate was checked for a precursor of Mo, Ru or Hf, on a native oxide, or for any precursor on a layer.", "In r²SCAN+rVV10, 39 bound states moved by 0.02 eV on average (1% of the binding), and by 0.2 eV at most. The tops of 34 fastest reactions moved by 0.11 eV (11% of the barrier): four were lower by 0.1 to 0.5 eV, and three were higher, the worst by 0.8 and 1.2 eV. Once a slower reaction's top fell by 0.5 eV, which made it the fastest. Both searches share their potentials and their rules for sites, so they can miss the same path.", "Outside the rates, energies are electronic ones, extrapolated to no smearing, with no zero-point, thermal or entropy terms and no spin–orbit coupling. They hold for this slab and coverage, and the slab's size wasn't varied for this case.", "The face is one ideal slab, without steps, defects or impurities other than any that its description names, and it carries one such molecule in each cell.", "These are calculated steps on ideal slabs, and no forecast of whether or where a film grows, even where the methods agree. A rule that we built on such steps called 22 of 50 published cases of selective deposition rightly (44%), where always saying “no selectivity” gets 25."], "doubts": ["Binding on this face changes with the number of layers. On the bare slab, split water is bound about 0.1 eV (6%) more weakly than with five or six.", "Some of these results are doubtful; see the notes after them."], "binding": {"value": {"quantity": "adsorption energy, which is negative where it binds. With its sign turned it's the barrier to desorption, if none lies in the way of adsorption", "eV": {"r²SCAN+rVV10": -0.7, "HSE06-D3(BJ)": -0.72, "optB88-vdW": -0.85, "rev-vdW-DF2": -0.63}, "agreement": "The slab's 4 methods with dispersion agree on the sign, and span 0.22 eV, or 31% of r²SCAN+rVV10's value."}, "relaxed_poses_above_the_lowest_in_r²SCAN+rVV10_eV": "0.00, 0.00, 0.06, 0.06, 0.07, 0.11. These are the relaxations' own energies, before any search for a lower magnetic state.", "held_by": "no bond or hydrogen bond, going by distances", "shortest_distances_Å": {"its H to the face's Sn": 3.24}, "states": {"the surface alone": {"bonded_neighbours_Å": {"Sn148": "O136 2.04, O129 2.05, O128 2.05, O154 2.05, O158 2.10, O159 2.11", "O154": "Sn148 2.05, Sn140 2.09, Sn144 2.09"}, "bader_charges_e": {"Sn148": 2.62, "O154": -1.31}, "gap_eV": {"r²SCAN+rVV10": 2.29, "HSE06-D3(BJ)": 3.39}, "band_edges_from_the_vacuum_eV": {"r²SCAN+rVV10": {"highest_filled": -7.49, "lowest_empty": -5.2}, "HSE06-D3(BJ)": {"highest_filled": -8.39, "lowest_empty": -5.0}}, "dipole_e_Å": -0.01}, "the free molecule": {"bonded_neighbours_Å": {"Ru181": "10 C at 2.18 to 2.18", "H190": "C185 1.08"}, "bader_charges_e": {"Ru181": 0.66, "H190": 0.04}, "homo_lumo_gap_eV": {"r²SCAN+rVV10": 4.29, "HSE06-D3(BJ)": 5.16}}, "the bound molecule": {"bonded_neighbours_Å": {"Sn148": "O136 2.04, O129 2.05, O128 2.05, O154 2.06, O158 2.11, O159 2.11", "O154": "Sn148 2.06, Sn140 2.09, Sn144 2.09", "Ru181": "10 C at 2.17 to 2.18", "H190": "C185 1.08"}, "bader_charges_e": {"Sn148": 2.61, "O154": -1.31, "Ru181": 0.69, "H190": 0.07, "sum over the atoms from the gas": 0.09}, "gap_eV": {"r²SCAN+rVV10": 0.1, "HSE06-D3(BJ)": 0.52}, "dipole_e_Å": 0.29}}, "vibrations": {"method": "r²SCAN+rVV10, harmonic, with imaginary wavenumbers written as negative", "moving_atoms": "C10H10Ru", "zero_point_energy_less_the_reactants_eV": 0.02, "wavenumbers_per_cm": [3244, 3243, 3232, 3232, 3221, 3220, 3211, 3207, 3202, 3200, 1434, 1432, 1431, 1429, 1383, 1383, 1362, 1362, 1272, 1268, 1122, 1119, 1071, 1067, 1062, 1059, 1020, 1016, 1009, 1006, 906, 898, 894, 889, 851, 846, 843, 841, 828, 823, 821, 820, 812, 810, 609, 607, 599, 598, 452, 451, 393, 391, 383, 331, 151, 146, 95, 78, 54, 41, 30, 22, 18]}, "positions_Å": "O128 7.76 5.65 17.15; O129 10.38 7.48 17.15; O136 10.31 4.78 18.27; Sn140 8.52 10.14 18.51; Sn144 5.90 8.31 18.52; Sn148 9.15 6.46 18.43; O154 7.98 8.13 18.68; O158 7.93 5.41 19.78; O159 10.55 7.24 19.79; Ru181 6.85 6.37 23.51; C182 8.83 6.83 24.28; C183 7.97 7.95 24.51; C184 7.51 8.42 23.24; C185 8.10 7.59 22.23; C186 8.91 6.62 22.87; H187 9.34 6.26 25.04; H188 7.71 8.36 25.47; H189 6.84 9.25 23.07; H190 7.93 7.68 21.16; H191 9.48 5.84 22.38; C192 5.17 5.65 24.71; C193 6.04 4.55 24.40; C194 6.07 4.40 22.98; C195 5.22 5.41 22.41; C196 4.67 6.17 23.48; H197 4.94 6.01 25.70; H198 6.57 3.94 25.11; H199 6.62 3.66 22.43; H200 5.02 5.55 21.36; H201 3.99 7.00 23.37"}, "reactions": [{"sort": "exchange of its C₅H₅ with the face's O–H", "equation": "O–H* + RuCp₂ → O–Ru(C₅H₅)* + CpH", "reacting_bonds": {"where_the_path's_search_began": "at an OH bonded to one Sn, with that group's own hydrogen, from a start that also touches an OH bonded to one Sn", "bonds_to_form": ["H180–C182", "Ru181–O171"], "bonds_to_break": ["O171–H180"], "pairs_that_the_search_drew_together": ["Ru181–O169"], "bonds_free_to_break_or_stay": ["Ru181–C182", "Ru181–C183", "Ru181–C184", "Ru181–C185", "Ru181–C186"]}, "outcome": "One saddle was found on the path. At the path's start a proton had already moved. Driven back in DFT, that met no clear barrier. The product has a lower form, which DFT relaxed from another start, and the way to it wasn't calculated.", "doubts": ["Some of these results are doubtful; see the notes after them."], "values": [{"quantity": "barrier, from the bound molecule to the highest saddle", "eV": {"r²SCAN+rVV10": 1.71, "HSE06-D3(BJ)": 1.87, "optB88-vdW": 1.64, "rev-vdW-DF2": 1.69}, "agreement": "The slab's 4 methods with dispersion span 0.23 eV, or 13% of r²SCAN+rVV10's value."}, {"quantity": "energy of the highest saddle, from the reactants apart", "eV": {"r²SCAN+rVV10": 1.01, "HSE06-D3(BJ)": 1.16, "optB88-vdW": 0.78, "rev-vdW-DF2": 1.06}, "agreement": "The slab's 4 methods with dispersion agree on the sign, and span 0.38 eV, or 38% of r²SCAN+rVV10's value."}, {"quantity": "reaction energy with all the products on the surface, from the reactants apart", "eV": {"r²SCAN+rVV10": 0.5, "HSE06-D3(BJ)": 0.72, "optB88-vdW": 0.3, "rev-vdW-DF2": 0.61}, "agreement": "The slab's 4 methods with dispersion agree on the sign, and span 0.42 eV, or 84% of r²SCAN+rVV10's value."}, {"quantity": "reaction energy with the by-product in the gas, from the reactants apart", "eV": {"r²SCAN+rVV10": 1.86, "HSE06-D3(BJ)": 1.92, "optB88-vdW": 1.6, "rev-vdW-DF2": 1.87}, "agreement": "The slab's 4 methods with dispersion agree on the sign, and span 0.32 eV, or 17% of r²SCAN+rVV10's value."}, {"quantity": "the same, with the product in its settled form", "eV": {"r²SCAN+rVV10": 1.36, "HSE06-D3(BJ)": 1.41, "optB88-vdW": 1.08, "rev-vdW-DF2": 1.35}, "agreement": "The slab's 4 methods with dispersion agree on the sign, and span 0.33 eV, or 24% of r²SCAN+rVV10's value."}, {"quantity": "desorption energy of the by-product, which includes the surface's relaxation afterwards, with no barrier searched for", "eV": {"r²SCAN+rVV10": 1.35, "HSE06-D3(BJ)": 1.21, "optB88-vdW": 1.3, "rev-vdW-DF2": 1.26}, "agreement": "The slab's 4 methods with dispersion agree on the sign, and span 0.14 eV, or 10% of r²SCAN+rVV10's value."}], "states": [{"state": "the path's start", "is": "a minimum", "energy_eV": -0.47, "lengths_Å": {"H180–C182": 2.4, "Ru181–O171": 3.43, "O171–H180": 0.99, "Ru181–O169": 5.34, "Ru181–C182": 2.2, "Ru181–C183": 2.18, "Ru181–C184": 2.17, "Ru181–C185": 2.18, "Ru181–C186": 2.2}, "bonded_neighbours_Å": {"O169": "H176 0.97, Sn139 2.03", "O171": "H180 0.99, H168 1.05, Sn140 2.15", "H180": "O171 0.99", "Ru181": "10 C at 2.17 to 2.20", "C182": "H187 1.08, C183 1.43, C186 1.43, Ru181 2.20", "C183": "H188 1.08, C182 1.43, C184 1.43, Ru181 2.18", "C184": "H189 1.08, C183 1.43, C185 1.43, Ru181 2.17", "C185": "H190 1.08, C186 1.43, C184 1.43, Ru181 2.18", "C186": "H191 1.08, C185 1.43, C182 1.43, Ru181 2.20"}, "bader_charges_e": {"O169": -1.24, "O171": -1.27, "H180": 0.61, "Ru181": 0.64, "C182": -0.12, "C183": -0.1, "C184": -0.11, "C185": -0.11, "C186": -0.11, "sum over the atoms from the gas": 0.07}, "gap_eV": {"r²SCAN+rVV10": 0.26, "HSE06-D3(BJ)": 1.21}, "dipole_e_Å": 0.39, "other_bonds_since_the_reactants": "H168–O171 formed, and O160–H168 parted"}, {"state": "the saddle", "is": "a saddle", "energy_eV": 1.01, "lengths_Å": {"H180–C182": 1.11, "Ru181–O171": 2.85, "O171–H180": 2.15, "Ru181–O169": 4.51, "Ru181–C182": 2.43, "Ru181–C183": 2.21, "Ru181–C184": 2.18, "Ru181–C185": 2.2, "Ru181–C186": 2.25}, "angles_deg": {"O171–H180–C182": 131, "Ru181–C182–H180": 79, "H180–O171–Ru181": 57, "C182–Ru181–O171": 69, "C183–Ru181–O171": 101, "C184–Ru181–O171": 130, "C185–Ru181–O171": 109, "C186–Ru181–O171": 74}, "imaginary_wavenumber_per_cm": 117, "bonded_neighbours_Å": {"O169": "H176 0.98, Sn139 2.04", "O171": "H168 0.98, Sn140 2.03", "H180": "C182 1.11", "Ru181": "10 C at 2.12 to 2.43", "C182": "H187 1.10, H180 1.11, C183 1.49, C186 1.49, Ru181 2.43", "C183": "H188 1.08, C184 1.40, C182 1.49, Ru181 2.21", "C184": "H189 1.08, C183 1.40, C185 1.44, Ru181 2.18", "C185": "H190 1.08, C186 1.40, C184 1.44, Ru181 2.20", "C186": "H191 1.08, C185 1.40, C182 1.49, Ru181 2.25"}, "bader_charges_e": {"O169": -1.26, "O171": -1.26, "H180": 0.15, "Ru181": 0.8, "C182": -0.05, "C183": -0.11, "C184": -0.09, "C185": -0.09, "C186": -0.1}, "gap_eV": {"r²SCAN+rVV10": 1.6, "HSE06-D3(BJ)": 2.52}, "dipole_e_Å": 1.41, "other_bonds_since_the_reactants": "H168–O171 formed, and O160–H168 parted"}, {"state": "the path's end", "is": "a minimum", "energy_eV": 0.5, "lengths_Å": {"H180–C182": 1.08, "Ru181–O171": 2.21, "O171–H180": 2.32, "Ru181–O169": 3.78, "Ru181–C182": 2.73, "Ru181–C183": 2.22, "Ru181–C184": 2.14, "Ru181–C185": 2.18, "Ru181–C186": 2.29}, "bonded_neighbours_Å": {"O169": "H176 0.97, Sn139 2.04", "O171": "H168 0.99, Sn140 2.10, Ru181 2.21", "H180": "C182 1.08", "Ru181": "9 C at 2.14 to 2.29, O171 2.21", "C182": "H180 1.08, H187 1.10, C183 1.50, C186 1.51", "C183": "H188 1.08, C184 1.41, C182 1.50, Ru181 2.22", "C184": "H189 1.08, C183 1.41, C185 1.44, Ru181 2.14", "C185": "H190 1.08, C186 1.40, C184 1.44, Ru181 2.18", "C186": "H191 1.08, C185 1.40, C182 1.51, Ru181 2.29"}, "bader_charges_e": {"O169": -1.25, "O171": -1.24, "H180": 0.07, "Ru181": 0.87, "C182": 0.08, "C183": -0.1, "C184": -0.11, "C185": -0.1, "C186": -0.1}, "gap_eV": {"r²SCAN+rVV10": 0.98, "HSE06-D3(BJ)": 1.83}, "dipole_e_Å": 1.08, "other_bonds_since_the_reactants": "H168–O171 formed, and O160–H168 parted"}, {"state": "the surface after the step", "is": "a minimum", "lengths_Å": {"Ru181–O171": 2.12, "Ru181–O169": 3.52}, "bonded_neighbours_Å": {"O169": "H176 0.97, Sn139 2.03", "O171": "H168 0.97, Sn140 2.04, Ru181 2.12", "Ru181": "C192 2.09, C196 2.09, C194 2.10, C193 2.10, C195 2.14, O171 2.12, O159 2.32"}, "bader_charges_e": {"O169": -1.24, "O171": -1.22, "Ru181": 0.88}, "gap_eV": {"r²SCAN+rVV10": 0.39, "HSE06-D3(BJ)": 1.23}, "band_edges_from_the_vacuum_eV": {"r²SCAN+rVV10": {"highest_filled": -5.0, "lowest_empty": -4.61}, "HSE06-D3(BJ)": {"highest_filled": -5.72, "lowest_empty": -4.49}}, "dipole_e_Å": 0.41, "other_bonds_since_the_reactants": "O159–Ru181 and H168–O171 formed, and O160–H168 parted"}, {"state": "the leaving gas", "is": "a molecule of C₅H₆", "lengths_Å": {"H180–C182": 1.1}, "bonded_neighbours_Å": {"H180": "C182 1.10", "C182": "H187 1.10, H180 1.10, C183 1.50, C186 1.50", "C183": "H188 1.08, C184 1.35, C182 1.50", "C184": "H189 1.08, C183 1.35, C185 1.46", "C185": "H190 1.08, C186 1.35, C184 1.46", "C186": "H191 1.08, C185 1.35, C182 1.50"}, "bader_charges_e": {"H180": 0.03, "C182": 0.02, "C183": -0.05, "C184": -0.04, "C185": -0.04, "C186": -0.05}, "homo_lumo_gap_eV": {"r²SCAN+rVV10": 4.15, "HSE06-D3(BJ)": 5.0}}, {"state": "the settled product", "bonded_neighbours_Å": {"O169": "H176 0.97, Sn139 2.03", "O171": "H168 0.98, Sn140 2.04, Ru181 2.17", "Ru181": "C193 2.08, C194 2.08, C196 2.11, C195 2.12, C192 2.12, O171 2.17, O174 2.18"}, "bader_charges_e": {"O169": -1.24, "O171": -1.23, "Ru181": 0.91}, "gap_eV": {"r²SCAN+rVV10": 0.04, "HSE06-D3(BJ)": 0.78}, "dipole_e_Å": 0.34}], "vibrations_at_its_top": {"method": "r²SCAN+rVV10, harmonic, with imaginary wavenumbers written as negative", "moving_atoms": "C10H12O2Ru", "zero_point_energy_less_the_reactants_eV": -0.0, "wavenumbers_per_cm": [3460, 3238, 3233, 3228, 3227, 3217, 3216, 3207, 3205, 3113, 2937, 2871, 1474, 1457, 1430, 1426, 1404, 1376, 1370, 1352, 1289, 1288, 1246, 1172, 1123, 1103, 1099, 1070, 1068, 1060, 1055, 1026, 1022, 1007, 957, 947, 942, 932, 921, 898, 888, 859, 851, 839, 836, 830, 805, 796, 747, 700, 601, 598, 572, 543, 535, 497, 456, 422, 398, 342, 334, 316, 295, 255, 219, 207, 150, 101, 94, 70, 49, 31, 25, 17, -162]}, "positions_Å": {"the saddle": "Sn139 7.12 0.97 18.50; Sn140 4.51 -0.85 18.50; H168 3.75 0.33 20.43; O169 6.80 1.36 20.47; O171 4.39 -0.41 20.48; H176 6.13 0.70 20.73; H180 3.73 -2.29 21.27; Ru181 4.06 -0.87 23.28; C182 4.18 -2.96 22.04; C183 3.34 -2.96 23.28; C184 4.16 -2.75 24.40; C185 5.48 -2.42 23.94; C186 5.49 -2.44 22.54; H187 4.23 -3.92 21.50; H188 2.29 -3.22 23.30; H189 3.85 -2.79 25.43; H190 6.32 -2.17 24.57; H191 6.33 -2.22 21.90; C192 2.54 0.60 23.85; C193 3.30 1.18 22.80; C194 4.67 1.26 23.20; C195 4.75 0.71 24.51; C196 3.43 0.30 24.92; H197 1.47 0.42 23.83; H198 2.92 1.47 21.83; H199 5.48 1.65 22.61; H200 5.65 0.63 25.11; H201 3.17 -0.12 25.88", "the surface after the step": "Sn139 7.14 0.98 18.54; Sn140 4.48 -0.87 18.49; O159 6.46 -3.66 19.82; H168 3.63 -1.47 20.81; O169 6.96 1.50 20.50; O171 4.47 -1.07 20.52; H176 6.54 0.77 20.98; Ru181 6.29 -1.87 21.27; C192 5.85 -1.79 23.31; C193 6.62 -0.63 22.94; C194 7.88 -1.11 22.42; C195 7.90 -2.54 22.50; C196 6.63 -2.95 23.03; H197 4.84 -1.78 23.69; H198 6.33 0.40 23.07; H199 8.66 -0.50 22.00; H200 8.71 -3.18 22.20; H201 6.30 -3.97 23.16"}, "notes_on_the_results": {"doubts": ["Its rate has the by-product leave before the product takes its settled form. If the two go together, the reaction may last more readily than its rate says, by up to 2.4 decades in r²SCAN+rVV10 at 250 °C.", "By the path's start, O160–H168 parted too. The energies include that."]}}], "rates": {"about": "Rates are by transition-state theory, from each named method's energies on r²SCAN+rVV10's structures, with a value for each temperature. The spread is the range of the methods' logarithms. rev-vdW-DF2 and optB88-vdW are close kin, so their agreement shows little. Gases are ideal, with their translation, rigid rotation, symmetry number and spin. Calculated vibrations are r²SCAN+rVV10's harmonic ones, of the whole molecule and of the surface's light atoms that it engages. A small imaginary one counts as real, and any under 50 cm⁻¹ is raised to that. Every site is taken to cover 0.2 nm², to match the calculated one, to ignore its neighbours and to trap each molecule that strikes it while it's empty. Desorption follows from that by detailed balance. “At once” marks a constant over kT/h, about 10¹³ s⁻¹, where this theory fails and no spread is given. A reaction's rate is how fast an unreacted site is converted for good, if that were its only reaction. A product can fall back until its by-product leaves, or until a further step uses it up, which is assumed to take a second. Only the time that a site spends unreacted is counted, so a rate can exceed that step's. The rate includes the wait for a molecule, so it can't exceed the collisions, and methods that all reach that limit may still differ on the barrier. Tunnelling, other conformers and a weakly bound molecule's free gliding are left out, so the spread isn't the whole error. These are single steps on an ideal face, and not rates of growth.", "celsius": [150, 250, 350, 450], "gas_pressure_Pa": 10, "log10_collisions_with_a_site_per_second": [4.2, 4.2, 4.1, 4.1], "the_whole_molecule": {"vibrations": "calculated", "entropy_of_adsorption_J_per_mol_K_at_250_C_and_1_bar": -162, "desorption": {"log10_prefactor_per_second_at_250_C": 16.4, "arrhenius_activation_energy_eV_at_250_C": {"r²SCAN+rVV10": 0.59, "rev-vdW-DF2": 0.51, "optB88-vdW": 0.74, "HSE06-D3(BJ)": 0.61}, "log10_rate_constant_per_second": {"r²SCAN+rVV10": [9.4, 10.7, 11.6, 12.2], "rev-vdW-DF2": [10.2, 11.4, 12.2, 12.8], "optB88-vdW": [7.6, 9.3, 10.4, 11.2], "HSE06-D3(BJ)": [9.1, 10.5, 11.5, 12.1], "spread": [2.6, 2.1, 1.8, 1.6]}}, "log10_share_of_sites_taken_if_it_did_not_react": {"r²SCAN+rVV10": [-5.1, -6.5, -7.5, -8.1], "rev-vdW-DF2": [-6.0, -7.3, -8.1, -8.7], "optB88-vdW": [-3.3, -5.1, -6.3, -7.1], "HSE06-D3(BJ)": [-4.9, -6.4, -7.3, -8.0], "spread": [2.7, 2.2, 1.8, 1.6]}}, "reactions": [{"equation": "O–H* + RuCp₂ → O–Ru(C₅H₅)* + CpH", "vibrations": "calculated", "over_its_transition_state_from_the_bound_molecule": {"log10_prefactor_per_second_at_250_C": 12.5, "arrhenius_activation_energy_eV_at_250_C": {"r²SCAN+rVV10": 1.69, "rev-vdW-DF2": 1.67, "optB88-vdW": 1.62, "HSE06-D3(BJ)": 1.85}, "log10_rate_constant_per_second": {"r²SCAN+rVV10": [-7.7, -3.9, -1.2, 0.7], "rev-vdW-DF2": [-7.4, -3.6, -1.0, 0.8], "optB88-vdW": [-6.8, -3.1, -0.6, 1.2], "HSE06-D3(BJ)": [-9.6, -5.4, -2.5, -0.5], "spread": [2.8, 2.3, 1.9, 1.7]}}, "log10_reverse_rate_constant_per_second": {"r²SCAN+rVV10": [7.7, 8.8, 9.6, 10.1], "rev-vdW-DF2": [8.4, 9.3, 10.0, 10.5], "optB88-vdW": [8.0, 9.0, 9.7, 10.2], "HSE06-D3(BJ)": [8.6, 9.5, 10.1, 10.6], "spread": [0.9, 0.7, 0.5, 0.5]}, "desorption_of_its_by_product": {"log10_prefactor_per_second_at_250_C": 18.1, "arrhenius_activation_energy_eV_at_250_C": {"r²SCAN+rVV10": 1.21, "rev-vdW-DF2": 1.12, "optB88-vdW": 1.16, "HSE06-D3(BJ)": 1.07}, "log10_rate_constant_per_second": {"r²SCAN+rVV10": [3.7, 6.4, 8.3, 9.6], "rev-vdW-DF2": [4.7, 7.3, 9.0, 10.3], "optB88-vdW": [4.3, 7.0, 8.7, 10.0], "HSE06-D3(BJ)": [5.4, 7.9, 9.5, 10.7], "spread": [1.7, 1.5, 1.2, 1.1]}}, "log10_chance_that_a_colliding_molecule_reacts_before_it_leaves": {"r²SCAN+rVV10": [-21.1, -16.9, -14.1, -12.2], "rev-vdW-DF2": [-21.3, -17.1, -14.3, -12.3], "optB88-vdW": [-18.0, -14.4, -12.0, -10.4], "HSE06-D3(BJ)": [-21.9, -17.6, -14.7, -12.8], "spread": [3.9, 3.2, 2.7, 2.4]}, "log10_rate_per_site_per_second": {"r²SCAN+rVV10": [-16.9, -12.8, -10.0, -8.1], "rev-vdW-DF2": [-17.1, -12.9, -10.1, -8.2], "optB88-vdW": [-13.8, -10.3, -7.9, -6.3], "HSE06-D3(BJ)": [-17.7, -13.4, -10.6, -8.7], "spread": [3.9, 3.1, 2.7, 2.4]}}]}, "notes_on_the_results": {"doubts": ["In r²SCAN+rVV10 the bound molecule closes the slab's gap, so part of an electron has probably moved between them, and the binding may depend more than usual on the cell and the functional."]}, "run_times": ["placing of the adsorbate's starts, by geometry alone: 4 s on 4 vCPUs (Intel Xeon).", "relaxations with a learned potential, and not DFT, 2 runs (201 atoms): 1 to 52 s each on one shared H100.", "anneals by molecular dynamics, and relaxations with a learned potential, and not DFT, 3 runs (190 to 201 atoms): 50 to 56 s each on one shared H100.", "search for poses with the learned potential PET-MAD-S 1.6.0 and D3 (201 atoms): 1,517 s on 16 vCPUs (Intel Xeon).", "r²SCAN+rVV10 relaxation, with the learned potential PET-MAD choosing the steps, 16 runs (180 to 201 atoms): 71 to 798 s each on 16 vCPUs (AMD EPYC, Intel Xeon).", "r²SCAN+rVV10 single point, with a search for lower electronic states, 15 runs (180 to 201 atoms): 85 to 1,072 s each on 16 vCPUs (AMD EPYC, Intel Xeon).", "r²SCAN+rVV10 relaxation of a molecule in the DFT code, with the learned potential PET-MAD choosing the steps, 3 runs (11 to 21 atoms): 24 to 34 s each on 8 vCPUs (AMD EPYC, Intel Xeon).", "r²SCAN+rVV10 single point of a molecule in the DFT code, with a search for lower electronic states, 3 runs (11 to 21 atoms): 37 to 63 s each on 8 vCPUs (AMD EPYC, Intel Xeon).", "search for the step's paths with the learned potential PET-MAD and D3(BJ) (201 atoms): 6,748 s on 16 vCPUs (Intel Xeon).", "first guesses at the step's saddles with the learned potential PET-MAD and D3(BJ) (201 atoms): 447 s on 16 vCPUs (Intel Xeon).", "searches for saddles and their ends with a learned potential, and not DFT, 3 runs (201 atoms): 51 to 438 s each on one shared H100.", "turning groups about their bonds, with no energies: 3 s on 4 vCPUs (Intel Xeon).", "checks of the proposed structures with the learned potential PET-MAD and D3(BJ) (201 atoms): 784 s on 8 vCPUs (AMD EPYC).", "r²SCAN+rVV10 search for saddles and their ends in the DFT code, with the learned potential PET-MAD choosing the steps, 2 runs (201 atoms): 5,984 to 26,581 s each on 32 vCPUs (AMD EPYC, Intel Xeon).", "rev-vdW-DF2 single point of a molecule in the DFT code, with a search for lower electronic states, 3 runs (11 to 21 atoms): 17 to 24 s each on 8 vCPUs (AMD EPYC, Intel Xeon).", "optB88-vdW single point of a molecule in the DFT code, with a search for lower electronic states, 3 runs (11 to 21 atoms): 19 to 28 s each on 8 vCPUs (AMD EPYC, Intel Xeon).", "HSE06-D3(BJ) single point of a molecule in the DFT code, with a search for lower electronic states (21 atoms): 12 s on one H200.", "HSE06-D3(BJ) single point of a molecule in the DFT code, with a search for lower electronic states, 2 runs (11 atoms): 21 to 26 s each on 8 vCPUs (AMD EPYC, Intel Xeon).", "rev-vdW-DF2 single point, with a search for lower electronic states, 6 runs (180 to 201 atoms): 182 to 503 s each on 16 vCPUs (AMD EPYC, Intel Xeon).", "optB88-vdW single point, with a search for lower electronic states, 6 runs (180 to 201 atoms): 186 to 431 s each on 16 vCPUs (AMD EPYC, Intel Xeon).", "HSE06-D3(BJ) single point, with a search for lower electronic states, 5 runs (180 to 201 atoms): 494 to 1,293 s each on 16 vCPUs (AMD EPYC, Intel Xeon).", "rev-vdW-DF2 single points on 4 structures in the DFT code, with a search for lower electronic states (201 atoms): 975 s on 16 vCPUs (Intel Xeon).", "optB88-vdW single points on 4 structures in the DFT code, with a search for lower electronic states (201 atoms): 1,290 s on 16 vCPUs (Intel Xeon).", "HSE06-D3(BJ) single points on 4 structures in the DFT code, with a search for lower electronic states (201 atoms): 6,230 s on 16 vCPUs (Intel Xeon).", "search for the lowest product with the learned potential PET-MAD and D3(BJ) (201 atoms): 826 s on 16 vCPUs (AMD EPYC).", "r²SCAN+rVV10 search near a path's top in the DFT code, with the learned potential PET-MAD choosing the steps (201 atoms): 1,034 s on 16 vCPUs (Intel Xeon).", "HSE06-D3(BJ) single point, with a search for lower electronic states (190 atoms): 356 s on 32 vCPUs (AMD EPYC).", "r²SCAN+rVV10 force constants by finite differences in the DFT code, 10 runs (180 to 201 atoms): 794 to 3,638 s each on 16 vCPUs (AMD EPYC, Intel Xeon).", "r²SCAN+rVV10 force constants by finite differences in the DFT code, 2 runs (11 to 21 atoms): 282 to 819 s each on 8 vCPUs (AMD EPYC).", "r²SCAN+rVV10 search for saddles and their ends in the DFT code, with the learned potential PET-MAD choosing the steps (201 atoms): 236 s on 16 vCPUs (AMD EPYC)."]}